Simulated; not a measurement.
{"formula": "C10H6Br2O", "space_group": "P2_12_12_1", "property": "orbital make-up of the electronic states", "method": {"name": "r²SCAN+rVV10, with Löwdin's projections of the states", "program": "our DFT code", "known_error": "In our tests on 61 crystals, our DFT code and VASP agreed within 0.05 eV on a centre and 1 point on a share nine times in ten, but another choice of orbitals often changes a share by 10 to 60% of itself, and typically moves a centre by 0.1 eV, or by 0.3 for an early metal's d and 0.7 for a metal's p."}, "notes": ["Our DFT code projects the states on free atoms' orbitals, made orthogonal by Löwdin's method, and our own script averages over energy, so counts and shares are approximate.", "A shell's centre is the mean energy of the middle 80% of its filled states, over all its element's atoms, and its marks are the means around their 10% and 90% points. Its count includes its share of the bonds, so a formally empty shell has one too.", "Energies are from the valence-band top, and states are counted down to −12 eV. A shell may have gaps between its marks, so its centre is a mean and needn't be a level. Weight in a distant band can pull a mark far out, and the centre too.", "The shares of the highest filled and the lowest empty state are means over any states that are degenerate with them. Those within 0.3 eV can differ, since a flatter band nearby can outweigh that state.", "The rest of the states lies in shells that aren't named, such as most elements' outer s, or in no orbital, as between the atoms.", "These states are calculated without spin–orbit coupling, which would split Br 4p.", "The remaining notes are on the crystal's structure and ground state.", "In a crystal of molecules, the gap in r²SCAN+rVV10 was typically 35 to 45% narrower than by G₀W₀ in our tests."], "caution": "Some of these results are doubtful; see the notes after them.", "values": {"filled_shells": {"C 2p": {"electrons_per_atom": 2.7, "centre_eV": -5.12, "lower_mark_eV": -9.8, "upper_mark_eV": -1.1}, "H 1s": {"electrons_per_atom": 0.6, "centre_eV": -6.29, "lower_mark_eV": -10.4, "upper_mark_eV": -3.4}, "O 2p": {"electrons_per_atom": 4.6, "centre_eV": -5.74, "lower_mark_eV": -10.2, "upper_mark_eV": -2.3}, "Br 4p": {"electrons_per_atom": 5.0, "centre_eV": -2.94, "lower_mark_eV": -6.0, "upper_mark_eV": -1.5}}, "shares_within_0.3_eV_of_the_valence_band_top_percent": {"C 2p": 75, "Br 4p": 15, "O 2p": 9, "the rest": 1}, "shares_within_0.3_eV_of_the_conduction_band_bottom_percent": {"C 2p": 90, "O 2p": 3, "Br 4p": 2, "the rest": 5}, "shares_of_the_highest_filled_state_percent": {"C 2p": 76, "Br 4p": 12, "O 2p": 11, "the rest": 1}, "shares_of_the_lowest_empty_state_percent": {"C 2p": 89, "O 2p": 3, "Br 4p": 2, "the rest": 5}}, "structure": {"cell": {"a": 3.984, "b": 14.329, "c": 15.769}, "sites": [["C", "4a", 0.035, 0.0496, 0.4551], ["C", "4a", 0.0332, 0.959, 0.5872], ["C", "4a", 0.0602, 0.4675, -0.0011], ["C", "4a", 0.0561, 0.5546, 0.1316], ["C", "4a", 0.1715, 0.5938, 0.6243], ["C", "4a", 0.2023, 0.8896, 0.0821], ["C", "4a", 0.2138, 0.1203, 0.4981], ["C", "4a", 0.21, 0.0289, 0.6265], ["C", "4a", 0.2448, 0.3957, 0.0402], ["C", "4a", 0.2342, 0.4853, 0.1708], ["H", "4a", 0.0369, 0.3965, 0.8784], ["H", "4a", 0.0189, 0.7209, 0.5243], ["H", "4a", 0.064, 0.8348, 0.1141], ["H", "4a", 0.2006, 0.5097, 0.7372], ["H", "4a", 0.2158, 0.9788, 0.1922], ["H", "4a", 0.2132, 0.8176, 0.9635], ["O", "4a", 0.1752, 0.6805, 0.4937], ["Br", "4a", 0.0574, 0.1911, 0.8185], ["Br", "4a", 0.0851, 0.1569, 0.3005]], "relaxed_in": "r²SCAN+rVV10", "starting_structure": "a measured one from the Crystallography Open Database"}, "ground_state": {"method": "r²SCAN+rVV10", "program": "our DFT code", "energy_above_hull_meV_per_atom": 211, "magnetic_order": "none"}, "notes_on_the_results": {"notes": ["What a shell has below the lowest energy that is counted, as in the 2s bands of N, O and F, is left out, so its count can be short. That limit may run through a band here, so the marks and centres of H 1s and O 2p may depend on it.", "The remaining notes are on the crystal's structure and ground state.", "Its volume ends 6% smaller than in the measured structure from which it began. The calculation leaves out thermal and zero-point expansion."]}, "run_times": {"this_property": ["Our DFT code, r²SCAN+rVV10 single point with density of states (76 atoms, 63 k-points, 224-point k-mesh for the density of states): 7.6 min on 16 vCPUs (Intel Xeon)."]}}